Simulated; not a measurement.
{"formula": "SrMgCo(PO4)2", "space_group": "P-1", "property": "a calculation that gave no result", "of": {"calculation": "the phonons' Boltzmann equation", "settings": {"functional": "r2SCAN+U", "temperature": 300, "grain": 100}}, "method": {"name": "the phonons' Boltzmann equation, for the crystal as relaxed in r²SCAN+U (U = 2.3 eV on Co)", "program": "dft"}, "notes": ["The remaining notes are on the crystal's structure and ground state.", "In our tests on oxides, the gap in r²SCAN with a U missed measured ones by 0.5 eV on average, and was about as often too wide as too narrow.", "r²SCAN+U can choose the wrong magnetic order, or give one to a crystal that really has none."], "caution": "Some of these results are doubtful; see the notes after them.", "structure": {"cell": {"a": 5.5, "b": 6.748, "c": 9.223, "alpha": 110.5, "beta": 101.31, "gamma": 97.89}, "sites": [["Sr", "2i", 0.241, 0.199, 0.4428], ["Mg", "2i", 0.496, 0.4036, 0.1549], ["Co", "2i", 0.1348, 0.8503, 0.0568], ["P", "2i", 0.1101, 0.574, 0.2617], ["P", "2i", 0.3449, 0.0259, 0.8017], ["O", "2i", 0.1226, 0.4108, 0.0965], ["O", "2i", 0.1205, 0.9493, 0.8628], ["O", "2i", 0.1462, 0.4807, 0.7023], ["O", "2i", 0.1549, 0.8033, 0.2635], ["O", "2i", 0.2499, -0.0001, 0.6292], ["O", "2i", 0.3379, 0.5481, 0.3763], ["O", "2i", 0.4544, 0.1159, 0.1874], ["O", "2i", 0.4877, 0.2625, 0.9181]], "relaxed_in": "r²SCAN+U (U = 2.3 eV on Co)", "starting_structure": "a calculated one from the Materials Project"}, "ground_state": {"method": "r²SCAN+U", "program": "dft", "energy_above_hull_meV_per_atom": 9, "magnetic_order": "antiferromagnetic"}, "notes_on_the_results": {"notes": ["Those differ slightly, which adds to the error of any difference between the runs, and can by itself fail a check.", "It was stopped before it finished."]}, "run_times": {"this_calculation": ["PBEsol+U single point, 3 runs (52 atoms, spin-polarised): from 16 s (3×3×3 k-mesh) to 45 s (60 k-points) on 16 vCPUs (AMD EPYC), summing to 82 s.", "Drawing of randomly displaced supercells: 11 s on 4 vCPUs (AMD EPYC).", "PBEsol+U search for the lowest filling of the orbitals (52 atoms, 8 k-points, spin-polarised, light settings): 2.5 min on 16 vCPUs (AMD EPYC).", "r²SCAN+U single point, with its SCF unconverged, 40 runs (spin-polarised): from 11 min (156 atoms, 2 k-points) to 1.9 h (260 atoms, 2 k-points) on 16 vCPUs, summing to 30 h.", "r²SCAN+U single point, with its SCF unconverged, 5 runs (260 atoms, 4 k-points, spin-polarised): 32 min to 2.4 h each on 32 vCPUs, summing to 6.3 h.", "r²SCAN+U single point, 28 runs (spin-polarised): from 2.9 min (208 atoms, 2 k-points) to 20 min (260 atoms, 1 k-point) on 16 vCPUs, summing to 4.7 h.", "r²SCAN+U single point, 2 runs (260 atoms, 4 k-points, spin-polarised): 15 to 29 min each on 32 vCPUs (Intel Xeon).", "r²SCAN+U single point, 9 runs (260 atoms, 1 k-point, spin-polarised): 29 min to 1.8 h each on 16 vCPUs, summing to 8.5 h.", "r²SCAN+U single point, 19 runs (spin-polarised): from 23 min (260 atoms, 1 k-point) to 7.4 h (260 atoms, 4 k-points) on 32 vCPUs (Intel Xeon), summing to 26 h.", "PBEsol+U relaxation (52 atoms, 3×3×3 k-mesh, spin-polarised, 7 steps): 41 s on 16 vCPUs (AMD EPYC).", "r²SCAN+U single point, out of memory (260 atoms, 4 k-points, spin-polarised): 14 s on 32 vCPUs (AMD EPYC).", "PBEsol+U single point with band energies, 2 runs (52 atoms, 60 k-points, spin-polarised): 63 s (bands at 38 k-points) and 2.1 min (bands at 106 k-points) on 16 vCPUs (AMD EPYC).", "PBEsol+U DFPT permittivity and Born charges with their ground state (52 atoms, 36 k-points, spin-polarised): 43 min on 16 vCPUs (AMD EPYC).", "Together these used 1752 vCPU-hours."]}}